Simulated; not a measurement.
{"series": "Scattering at the faces of Mo (bcc), with a thin quenched layer of MoOCl2", "what_changes": "the face", "about": "These values are gathered from the members' own records, and the series may have further members that aren't given here. A pair of members is compared in the methods that have both. The methods disagree on it if two put it in opposite orders, each by more than any stated margin, and it's otherwise too close to tell if one is within that margin. Signs are counted likewise. A percentage is null where the mean size is within the margin. Agreement between methods doesn't show that they're right.", "quantities": [{"quantity": "drift_lost", "methods_and_checks": ["Plane-wave PAW DFT in the DFT code gave the probabilities with which the face reflects each Bloch state at the Fermi level of a half-infinite crystal into each other one. Boltzmann's equation then gave what that costs a current along the face, with the crystal's own band velocities and one mean free path for all states. Nothing is fitted. Structures were relaxed in r²SCAN (with rVV10 under a sheet), in cells about 1 nm wide, but for steps and ordered layers. A learned potential first relaxed any defects and roughness, and annealed or melted any cover that was laid at random, which may have ordered. All methods share those structures. Faces and their endings were chosen by their geometry, and not by their energies. drift_lost is 0 for a face that keeps every electron's velocity along it, and 1 for a diffuse one, and it passes 1 where electrons are turned back. One minus it is the specularity that gives a thick film the same resistivity under Fuchs' boundary condition on this crystal's own Fermi surface. That isn't the one that the free-electron formula would fit, nor the share that keeps its wavevector. The added resistivity times the thickness is for one such face on a film that is much thicker than the mean free path, and doesn't depend on that path. Both are means over the current's directions in the face, unless one is named. A point defect's cross-section is the rise in drift_lost over the flat bare face's, times the area for each defect. The atoms are frozen. Left out are roughness on scales beyond the cell, any conduction by surface states or by a covering layer itself, collisions while an electron lingers at the face, and a thin film's own quantised bands. This method missed its lab check. The main method differed from 14 measured rises in resistivity of thin single-crystal films, of 6 elemental metals, by a factor of 1.8 on average (all too low), with a guessed roughness or cover and the other face diffuse. In the one magnet it was over fourfold too low. It differed from 12 measured effects of covering or roughening a face by a factor of 2.0 on average, and on differences between one metal's covers did hardly better than predicting none. Nearly all of those measurements are from one laboratory. No compound has a firm check. Earlier calculations of scattering at faces missed too. For adsorbates in eight small cells, a cutoff of 570 eV, a thicker slab and a denser self-consistent mesh each moved drift_lost by at most 1.5%, four times the summed k-points by at most 3% (but one bare face's by 7%), and a deeper and finer relaxation by at most 6%. Cells 1.5 times as wide moved it by at most 3% for four rough faces and by +13% for an oxidised one, and raised four lone adsorbates' cross-sections by 0 to 23%. A smearing of 0.2 eV can itself change a face's reflections. Quantum wave packets, in tight-binding models fitted to DFT, were run on wide unrelaxed films 4 to 10 nm thick, with a lifetime of 15 fs. Their rise over the bulk's resistivity was the following multiple of this model's for the same finite film: 1.07 to 1.4 for rough Cu(111) and Cu(100), 1.4 to 1.6 for rough Rh(111), 1.6 to 2.4 for rough Mo(100), 0.8 to 0.9 for flat Cu(111), 1.2 to 1.3 for flat Rh(111), and 1.6 to 1.9 for flat Mo(100). On flat Cu(100) they gave a rise of 2 to 4%, where this model gives under 0.5%."], "members": [{"member": "Mo(110)"}, {"member": "Mo(100)"}, {"member": "Mo(211)"}, {"member": "Mo(111)"}]}, {"quantity": "one face's added resistivity times the film's thickness, in µΩ cm nm", "methods_and_checks": ["Plane-wave PAW DFT in the DFT code gave the probabilities with which the face reflects each Bloch state at the Fermi level of a half-infinite crystal into each other one. Boltzmann's equation then gave what that costs a current along the face, with the crystal's own band velocities and one mean free path for all states. Nothing is fitted. Structures were relaxed in r²SCAN (with rVV10 under a sheet), in cells about 1 nm wide, but for steps and ordered layers. A learned potential first relaxed any defects and roughness, and annealed or melted any cover that was laid at random, which may have ordered. All methods share those structures. Faces and their endings were chosen by their geometry, and not by their energies. drift_lost is 0 for a face that keeps every electron's velocity along it, and 1 for a diffuse one, and it passes 1 where electrons are turned back. One minus it is the specularity that gives a thick film the same resistivity under Fuchs' boundary condition on this crystal's own Fermi surface. That isn't the one that the free-electron formula would fit, nor the share that keeps its wavevector. The added resistivity times the thickness is for one such face on a film that is much thicker than the mean free path, and doesn't depend on that path. Both are means over the current's directions in the face, unless one is named. A point defect's cross-section is the rise in drift_lost over the flat bare face's, times the area for each defect. The atoms are frozen. Left out are roughness on scales beyond the cell, any conduction by surface states or by a covering layer itself, collisions while an electron lingers at the face, and a thin film's own quantised bands. This method missed its lab check. The main method differed from 14 measured rises in resistivity of thin single-crystal films, of 6 elemental metals, by a factor of 1.8 on average (all too low), with a guessed roughness or cover and the other face diffuse. In the one magnet it was over fourfold too low. It differed from 12 measured effects of covering or roughening a face by a factor of 2.0 on average, and on differences between one metal's covers did hardly better than predicting none. Nearly all of those measurements are from one laboratory. No compound has a firm check. Earlier calculations of scattering at faces missed too. For adsorbates in eight small cells, a cutoff of 570 eV, a thicker slab and a denser self-consistent mesh each moved drift_lost by at most 1.5%, four times the summed k-points by at most 3% (but one bare face's by 7%), and a deeper and finer relaxation by at most 6%. Cells 1.5 times as wide moved it by at most 3% for four rough faces and by +13% for an oxidised one, and raised four lone adsorbates' cross-sections by 0 to 23%. A smearing of 0.2 eV can itself change a face's reflections. Quantum wave packets, in tight-binding models fitted to DFT, were run on wide unrelaxed films 4 to 10 nm thick, with a lifetime of 15 fs. Their rise over the bulk's resistivity was the following multiple of this model's for the same finite film: 1.07 to 1.4 for rough Cu(111) and Cu(100), 1.4 to 1.6 for rough Rh(111), 1.6 to 2.4 for rough Mo(100), 0.8 to 0.9 for flat Cu(111), 1.2 to 1.3 for flat Rh(111), and 1.6 to 1.9 for flat Mo(100). On flat Cu(100) they gave a rise of 2 to 4%, where this model gives under 0.5%."], "members": [{"member": "Mo(110)"}, {"member": "Mo(100)"}, {"member": "Mo(211)"}, {"member": "Mo(111)"}]}]}